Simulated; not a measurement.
{"formula": "TlMgPO4·6H2O", "space_group": "Pmn2_1", "property": "piezoelectric response", "method": {"name": "r²SCAN+rVV10, from the Berry phases and stresses of strained cells, the Born charges and the vibrations at Γ, at 0 K, with the response to a field in r²SCAN", "program": "dft", "known_error": "In our tests of r²SCAN on three crystals like wurtzite, d₃₃ was 2 to 20% from the measured one, and a soft crystal's coefficients, or those whose electrons' and atoms' parts largely cancel, can be much further off."}, "notes": ["The values leave out spin–orbit coupling.", "The remaining notes are on the crystal's structure and ground state.", "The gap in r²SCAN+rVV10 is typically 20 to 30% too narrow, by our tests.", "With spin–orbit coupling a gap in r²SCAN+rVV10 is usually too narrow, so it needn't be nearer the real one than the gap without."], "caution": "Some of these results are doubtful; see the notes after them.", "structure": {"cell": {"a": 6.764, "b": 6.088, "c": 11.146}, "sites": [["Tl", "2a", 0, 0.1332, 0.0083], ["Mg", "2a", 0, 0.1143, 0.3539], ["H", "2a", 0, 0.6634, 0.3849], ["H", "2a", 0, 0.7681, 0.5161], ["H", "4b", 0.1184, 0.4936, 0.2344], ["H", "4b", 0.1748, 0.6834, 0.9226], ["H", "4b", 0.1758, 0.8903, 0.706], ["H", "4b", 0.2052, 0.2906, 0.5444], ["H", "4b", 0.2474, 0.1379, 0.7208], ["P", "2a", 0, 0.5111, 0.7211], ["O", "2a", 0, 0.4304, 0.2755], ["O", "2a", 0, 0.5401, 0.8579], ["O", "2a", 0, 0.7398, 0.6596], ["O", "2a", 0, 0.8026, 0.4286], ["O", "4b", 0.1872, 0.3868, 0.6805], ["O", "4b", 0.2103, 0.0168, 0.2322], ["O", "4b", 0.2279, 0.2202, 0.4649]], "relaxed_in": "r²SCAN+rVV10", "starting_structure": "a calculated one from the Materials Project"}, "values": {"largest_longitudinal_e_C_per_m2": null, "largest_longitudinal_d_pC_per_N": null, "largest_shear_d_pC_per_N": null, "size_of_hydrostatic_d_pC_per_N": null, "largest_longitudinal_g_mV_m_per_N": null, "largest_thickness_coupling_k2_percent": null, "largest_shear_thickness_coupling_k2_percent": null, "largest_clamped_film_e31f_C_per_m2": null, "largest_harvesting_figure_GPa": null, "e_C_per_m2": null, "d_pC_per_N": null}, "ground_state": {"method": "r²SCAN+rVV10", "program": "dft", "energy_above_hull_meV_per_atom": 0, "magnetic_order": "none"}, "notes_on_the_results": {"notes": ["No reliable coefficients were found. The lowest vibration at Γ has a frequency of 13i cm⁻¹, which is within its error of zero, so the calculation can't tell whether the crystal would distort. That vibration's kinetic energy is 64% O and 20% Tl."]}, "run_times": {"this_property": ["r²SCAN+rVV10 finite-difference Γ-point phonons with their ground state (50 atoms, 24 k-points): 5.5 min on 16 vCPUs (AMD EPYC).", "r²SCAN DFPT permittivity and Born charges with their ground state (50 atoms, 24 k-points, further k-points of its own for the field's response): 60 s on 4 vCPUs (Intel Xeon Platinum 8488C).", "Together these used 93 vCPU-minutes."]}}